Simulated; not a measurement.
{"formula": "CH10AlFN2O6P2", "space_group": "Cmcm", "property": "electric field gradients and quadrupole couplings", "method": {"name": "r²SCAN+rVV10", "program": "dft", "known_error": "In our tests on 74 crystals, 83 quadrupole couplings of various elements lay typically 10% from the measured ones, and within 25% four times in five, though small ones can be far off."}, "notes": ["The gradients are for atoms at rest. Vzz is the tensor's principal value of largest size. A coupling is the size of eQVzz/h, for the isotope's tabulated quadrupole moment Q (Stone, IAEA, INDC(NDS)-0833, 2021). A site's number counts its element's sites in the structure's order.", "Our tests had no ²H, and no ¹⁴N in a molecule. Where water or a CH₃, NH₃ or NH₄ group turns, a measured coupling is an average, and can be far smaller.", "The remaining notes are on the crystal's structure and ground state.", "The gap in r²SCAN+rVV10 is typically 20 to 30% too narrow, by our tests."], "caution": "Some of these results are doubtful; see the notes after them.", "values": {"sites": {"N": {"Vzz_1e21_V_per_m2": -0.38, "asymmetry": 0.88, "isotope": "14N", "quadrupole_coupling_size_MHz": 0.187, "highest_NQR_line_MHz": 0.181}, "H1": {"Vzz_1e21_V_per_m2": 2.87, "asymmetry": 0.01, "isotope": "2H", "quadrupole_coupling_size_MHz": 0.198, "highest_NQR_line_MHz": 0.149}, "H2": {"Vzz_1e21_V_per_m2": 2.41, "asymmetry": 0.02, "isotope": "2H", "quadrupole_coupling_size_MHz": 0.167, "highest_NQR_line_MHz": 0.126}, "H3": {"Vzz_1e21_V_per_m2": 2.49, "asymmetry": 0.0, "isotope": "2H", "quadrupole_coupling_size_MHz": 0.172, "highest_NQR_line_MHz": 0.129}, "H4": {"Vzz_1e21_V_per_m2": 2.75, "asymmetry": 0.01, "isotope": "2H", "quadrupole_coupling_size_MHz": 0.19, "highest_NQR_line_MHz": 0.143}, "Al": {"Vzz_1e21_V_per_m2": 2.27, "asymmetry": 0.19, "Vzz_axis": "towards a neighbouring F", "isotope": "27Al", "quadrupole_coupling_size_MHz": 8.03, "highest_NQR_line_MHz": 2.39}, "C": {"Vzz_1e21_V_per_m2": -0.049, "asymmetry": 0.91}, "P": {"Vzz_1e21_V_per_m2": -2.46, "asymmetry": 0.67}, "O1": {"Vzz_1e21_V_per_m2": 7.87, "asymmetry": 0.28, "isotope": "17O", "quadrupole_coupling_size_MHz": 4.87, "highest_NQR_line_MHz": 1.44}, "O2": {"Vzz_1e21_V_per_m2": 8.87, "asymmetry": 0.35, "isotope": "17O", "quadrupole_coupling_size_MHz": 5.49, "highest_NQR_line_MHz": 1.61}, "F": {"Vzz_1e21_V_per_m2": 9.67, "asymmetry": 0.28}}}, "structure": {"cell": {"a": 16.613, "b": 7.374, "c": 7}, "sites": [["N", "8g", 0.1782, 0.238, 0.25], ["H", "8f", 0, 0.5167, 0.6261], ["H", "8g", 0.1764, 0.3792, 0.25], ["H", "8g", 0.2373, 0.1919, 0.25], ["H", "16h", 0.1477, 0.1944, 0.1301], ["Al", "4a", 0, 0, 0], ["C", "4c", 0, 0.5726, 0.25], ["P", "8g", 0.0885, 0.7166, 0.25], ["O", "8g", 0.1652, 0.6086, 0.25], ["O", "16h", 0.0807, 0.1639, 0.5701], ["F", "4c", 0, 0.0935, 0.25]], "relaxed_in": "r²SCAN+rVV10", "starting_structure": "a measured one from the Crystallography Open Database"}, "ground_state": {"method": "r²SCAN+rVV10", "program": "dft", "energy_above_hull_meV_per_atom": 0, "magnetic_order": "none"}, "notes_on_the_results": {"notes": ["By Löwdin's projections, Al's p orbital along the axis of Vzz holds 0.35 electrons, and the two across it 0.42 each on average. These counts move charge from anions to cations, so they compare only between sites with like neighbours, and to about 0.03 electron. In our tests an imbalance of under 0.2 electron followed the gradient poorly.", "Where the asymmetry is near 1, Vzz's sign and axis say little."]}, "run_times": {"this_property": ["r²SCAN+rVV10 single point with electric field gradients (46 atoms, 90 k-points): 12 s on 16 vCPUs (AMD EPYC).", "r²SCAN+rVV10 single point (46 atoms, 90 k-points): 17 s on 16 vCPUs (AMD EPYC).", "Together these used 7.7 vCPU-minutes."]}}